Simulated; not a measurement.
{"material": "amorphous SiO₂/largely crystalline HfO₂ with an oxide layer of Tb, at 10.9×10¹⁴ cations/cm²", "family": "thinner and thicker dipole layers between amorphous silica and largely crystalline hafnia", "design": {"dopant": "Tb", "codopant": null, "share": 50, "cations": 12}, "added_cations_1e14_per_cm2": {"Tb": 10.88}, "method": "Learned potentials made this structure. NEP89 quenched the two films, and PET-MAD relaxed them, and then, with every mass set to 25 u, melted the middle of the stack at 5000 K, held it at 3200 K for 4.5 ps, cooled it to 1400 K in 9 ps and then to 100 K, and relaxed it. r²SCAN in our DFT code at 500 eV (PAW, Γ point, dipole correction) then relaxed it for up to 12 steps, towards 0.12 eV/Å. Atoms tagged 0 stayed where the potentials put them, and those tagged 2 moved as one body. The undoped stacks' and crystalline oxides' values were calculated beforehand in our DFT code, with the same PAW files. A threshold shift is the vacuum step of a blank, which is the same stack with a layer of HfO₂, less this stack's. The learned potential is poor for open 4f shells, so it melted Y in place of Tb, and only the DFT relaxation tells the two apart. There Tb is trivalent, with its 4f electrons held in the core, so their levels are left out of the gap. The blank's layer has as many cations as this one. What HSE06 adds to the blank is taken from a blank with eight. No cell was tested for whether bonds still join the silica to the hafnia.", "check_against_measurements": "At this dose the method failed its check. With La, Al and Y, mean shifts from the blank were 0.37 V off, where predicting no shift gives 0.29, though the three came out in the measured order. From the stack with no layer, which wasn't the check's zero, they were 0.20 V off. The measured values were interpolated or scaled from other doses, and the other elements and quantities are unchecked at this one. No measured shift was compared for Tb.", "limits": "There is no silicon channel, gate metal or fixed charge, and the layer was put at the interface by hand. The potentials have no explicit long-range electrostatics. PET-MAD's energies favour large dipoles more than r²SCAN's do, so it probably exaggerates differences between layers. The slab's free faces can set its gap. The melt's height is fixed by an assumed volume for each oxide, which the added thickness mostly repeats.", "note": "This is one small glass. Its step scatters from glass to glass by 0.6 to 1.2 V, depending on the layer, so only the mean of many is a prediction. A state's shares are as our DFT code divides it among the atoms, and another division would give other shares.", "caution": "Some of these results are doubtful; see the notes after them.", "zero_of_the_shifts": "The blank only adds HfO₂ to HfO₂, which should shift nothing, yet its vacuum step lies 0.41 ± 0.05 V from that of the stack with no layer, for an unknown cause. So the zero of these shifts is unsure by about that much, and those from the blank were mostly more negative than the measured ones.", "threshold_shift_of_all_cells_V": {"mean": -0.633, "standard_error": 0.089, "cells": 128, "mean_from_the_stack_with_no_layer": -0.223}, "r2SCAN": {"vacuum_step_hafnia_less_silica_eV": -1.887, "slab_gap_eV": 3.576, "highest_filled_state_shares": {"O": 0.96, "Si": 0.01, "Hf": 0.0, "Tb": 0.03}, "lowest_empty_state_shares": {"O": 0.39, "Si": 0.0, "Hf": 0.61, "Tb": 0.0}, "threshold_shift_V": 0.323, "largest_force_left_eV_per_angstrom": 0.113, "dopants": {"Tb": {"effective_coordination_number": 5.46, "oxygen_bond_angstrom": 2.289, "share_of_its_oxygens_on_Si": 0.34, "share_of_its_oxygens_on_Hf": 0.59}}, "Si_O_Si_bridges": 42, "oxygens_on_one_Si": 12, "O_O_bonds": 0}, "structure_from_the_learned_potentials": {"cell_angstrom": [10.5, 10.5, 31.0], "elements": "O O O O O O Si O O O O O Si Si O O Si O O Si O O Si Si O O O Si O Si Si O O O O O Si O O O Si O O Si Si Si O Si Si Si Si Si O O Si Si O O O O O Si O O Si O O O O O O O Hf O Hf Hf O Hf Hf Hf O Hf O O O O O O O Hf Hf O Hf Hf O O O O Hf O O O Hf O O O O Hf O O O O O Hf O O O Hf Hf Hf O Hf O O O Hf Hf O O O O O O O O O O Hf Hf O O O Hf O Tb O Tb Tb O O O O O O Tb Tb Tb Tb O O O O O O O Tb Tb Tb O O O Tb Tb O", "tags": "110111010000111101000011111101010110011010100010111110011111100110000001211121212222122121212111212211212112111221112111122221221122122221211122111111111111111111111111111111", "positions_angstrom": [[9.296, 2.891, 11.644], [2.471, 0.008, 13.357], [5.738, 10.232, 6.517], [5.347, 5.142, 13.8], [2.756, 5.59, 13.43], [4.754, 1.618, 10.624], [6.43, 6.566, 7.746], [0.038, 6.324, 11.798], [1.25, 0.537, 7.631], [0.655, 1.933, 5.51], [3.642, 8.702, 6.956], [6.142, 5.999, 9.267], [8.951, 5.896, 11.756], [5.165, 6.93, 10.242], [10.052, 1.322, 9.301], [5.373, 1.957, 13.345], [0.728, 7.141, 8.147], [2.238, 1.798, 9.695], [9.621, 7.134, 5.6], [8.644, 1.46, 8.485], [10.139, 5.967, 7.904], [3.02, 0.403, 5.838], [4.16, 5.157, 12.72], [2.033, 5.924, 14.87], [7.919, 9.828, 11.816], [6.65, 3.267, 11.614], [10.288, 8.933, 11.207], [1.224, 2.926, 15.112], [0.461, 9.756, 5.405], [7.151, 8.37, 11.851], [0.999, 1.764, 8.667], [4.534, 6.172, 11.498], [2.16, 6.698, 7.494], [1.122, 7.359, 9.691], [8.477, 4.906, 10.546], [4.944, 6.432, 7.031], [1.363, 0.512, 6.014], [7.8, 2.525, 9.389], [9.597, 9.202, 13.829], [7.773, 0.113, 8.259], [3.558, 0.829, 9.864], [8.379, 9.39, 6.088], [4.009, 3.718, 11.962], [7.14, 9.61, 7.145], [4.124, 10.233, 6.895], [3.674, 7.267, 7.666], [4.442, 8.974, 13.005], [10.28, 2.947, 6.495], [0.771, 7.666, 11.224], [9.483, 9.798, 12.294], [3.105, 9.463, 12.284], [8.052, 3.363, 10.741], [2.647, 2.198, 15.501], [0.056, 8.493, 7.551], [9.87, 8.713, 6.098], [5.138, 2.564, 11.871], [10.296, 0.677, 12.351], [2.013, 8.171, 12.191], [8.516, 5.377, 13.247], [4.902, 8.355, 17.722], [1.57, 4.496, 15.564], [9.252, 5.818, 6.548], [8.962, 2.128, 7.033], [5.94, 8.256, 10.784], [9.86, 2.112, 12.938], [9.746, 4.379, 5.904], [3.961, 7.389, 9.262], [6.796, 8.162, 7.809], [7.65, 5.815, 6.953], [4.055, 0.388, 8.388], [0.745, 3.134, 7.81], [3.195, 10.042, 10.765], [5.072, 6.63, 24.065], [8.371, 4.098, 21.42], [2.928, 8.195, 17.335], [8.698, 5.637, 19.955], [5.072, 2.746, 25.538], [6.804, 8.141, 21.309], [3.322, 4.042, 25.168], [10.245, 8.102, 18.003], [1.572, 2.746, 25.541], [6.824, 9.293, 25.166], [10.322, 0.263, 23.78], [6.822, 2.792, 23.584], [7.083, 9.303, 19.286], [5.075, 7.998, 25.536], [5.072, 10.438, 25.59], [6.711, 1.559, 19.858], [3.32, 2.791, 23.583], [1.624, 0.576, 19.773], [3.322, 9.292, 25.166], [5.096, 1.653, 22.048], [6.82, 4.042, 25.168], [10.104, 2.941, 21.481], [5.062, 6.854, 21.919], [4.943, 4.388, 18.362], [3.322, 0.264, 23.776], [1.561, 2.005, 21.745], [8.57, 6.628, 24.066], [10.326, 8.042, 23.58], [1.506, 2.046, 18.364], [10.221, 9.658, 19.355], [10.323, 9.29, 25.167], [1.682, 6.862, 21.872], [3.324, 5.515, 23.779], [6.951, 2.605, 15.848], [8.547, 1.594, 21.938], [1.572, 6.628, 24.064], [10.29, 7.035, 20.012], [10.103, 1.598, 19.995], [6.692, 6.552, 19.794], [8.573, 7.997, 25.537], [8.572, 10.439, 25.595], [6.811, 2.726, 21.526], [3.362, 9.284, 15.65], [8.863, 6.571, 18.108], [10.323, 2.79, 23.586], [8.389, 0.298, 19.826], [1.56, 5.973, 20.021], [3.38, 8.285, 21.496], [6.872, 6.763, 15.753], [5.074, 1.379, 24.065], [3.324, 8.041, 23.581], [1.572, 5.188, 25.591], [5.072, 5.188, 25.593], [3.506, 2.789, 21.435], [1.572, 1.378, 24.068], [8.574, 2.747, 25.541], [8.416, 6.86, 21.814], [1.824, 9.614, 21.333], [8.569, 5.188, 25.594], [6.821, 5.514, 23.778], [3.421, 7.021, 19.856], [6.826, 8.043, 23.58], [1.572, 7.996, 25.535], [6.825, 0.266, 23.778], [1.573, 10.437, 25.593], [4.86, 5.552, 20.008], [10.321, 4.042, 25.17], [8.235, 4.038, 18.725], [5.302, 4.056, 21.246], [2.933, 4.436, 20.302], [8.574, 1.379, 24.069], [10.32, 5.514, 23.78], [10.302, 8.569, 21.492], [3.5, 1.503, 19.931], [7.014, 3.68, 14.014], [1.293, 9.09, 14.625], [5.023, 9.31, 21.039], [1.048, 8.977, 16.758], [8.811, 8.736, 16.623], [8.603, 1.931, 13.931], [8.402, 1.156, 17.845], [0.731, 6.9, 14.714], [7.018, 7.701, 17.649], [4.965, 10.347, 18.986], [9.96, 2.772, 18.026], [8.031, 0.538, 15.666], [4.787, 1.461, 17.386], [0.119, 4.434, 20.113], [0.684, 2.832, 13.568], [3.164, 6.684, 15.789], [2.777, 9.724, 18.782], [6.179, 9.986, 15.423], [6.944, 7.98, 13.396], [3.277, 2.916, 17.596], [8.641, 7.254, 14.67], [6.595, 2.861, 17.894], [10.492, 2.41, 16.01], [8.22, 7.267, 11.337], [1.478, 6.82, 18.151], [5.192, 7.894, 14.782], [4.324, 0.649, 14.905], [8.324, 9.524, 21.464]]}, "structure_after_r2SCAN": {"cell_angstrom": [10.5, 10.5, 31.0], "elements": "O O O O O O Si O O O O O Si Si O O Si O O Si O O Si Si O O O Si O Si Si O O O O O Si O O O Si O O Si Si Si O Si Si Si Si Si O O Si Si O O O O O Si O O Si O O O O O O O Hf O Hf Hf O Hf Hf Hf O Hf O O O O O O O Hf Hf O Hf Hf O O O O Hf O O O Hf O O O O Hf O O O O O Hf O O O Hf Hf Hf O Hf O O O Hf Hf O O O O O O O O O O Hf Hf O O O Hf O Tb O Tb Tb O O O O O O Tb Tb Tb Tb O O O O O O O Tb Tb Tb O O O Tb Tb O", "tags": "110111010000111101000011111101010110011010100010111110011111100110000001211121212222122121212111212211212112111221112111122221221122122221211122111111111111111111111111111111", "positions_angstrom": [[9.2, 2.852, 11.579], [2.34, -0.049, 13.32], [5.738, 10.232, 6.517], [5.168, 5.091, 13.783], [2.592, 5.481, 13.315], [4.722, 1.512, 10.646], [6.43, 6.566, 7.746], [-0.021, 6.23, 11.743], [1.25, 0.537, 7.631], [0.655, 1.933, 5.51], [3.642, 8.702, 6.956], [6.142, 5.999, 9.267], [8.887, 5.828, 11.718], [5.132, 6.885, 10.234], [10.049, 1.328, 9.301], [5.292, 1.928, 13.331], [0.728, 7.141, 8.147], [2.235, 1.795, 9.694], [9.621, 7.134, 5.6], [8.644, 1.46, 8.485], [10.139, 5.967, 7.904], [3.02, 0.403, 5.838], [4.03, 5.08, 12.654], [1.859, 5.799, 14.753], [7.832, 9.782, 11.792], [6.558, 3.249, 11.579], [10.219, 8.839, 11.3], [1.078, 2.819, 15.024], [0.461, 9.756, 5.405], [7.08, 8.323, 11.842], [0.999, 1.764, 8.667], [4.467, 6.109, 11.466], [2.16, 6.698, 7.494], [1.098, 7.366, 9.694], [8.4, 4.878, 10.491], [4.944, 6.432, 7.031], [1.363, 0.512, 6.014], [7.739, 2.501, 9.353], [9.424, 9.238, 13.874], [7.773, 0.113, 8.259], [3.515, 0.78, 9.854], [8.379, 9.39, 6.088], [3.914, 3.642, 11.897], [7.14, 9.61, 7.145], [4.124, 10.233, 6.895], [3.674, 7.267, 7.666], [4.36, 9.011, 12.998], [10.28, 2.947, 6.495], [0.719, 7.589, 11.229], [9.379, 9.765, 12.303], [3.012, 9.429, 12.249], [7.955, 3.344, 10.699], [2.481, 2.072, 15.423], [0.056, 8.493, 7.551], [9.87, 8.713, 6.098], [5.069, 2.512, 11.848], [10.205, 0.629, 12.29], [1.967, 8.091, 12.194], [8.434, 5.285, 13.192], [4.692, 8.134, 17.65], [1.424, 4.382, 15.475], [9.252, 5.818, 6.548], [8.962, 2.128, 7.033], [5.873, 8.217, 10.789], [9.735, 2.056, 12.866], [9.746, 4.379, 5.904], [3.961, 7.389, 9.262], [6.796, 8.162, 7.809], [7.65, 5.815, 6.953], [4.055, 0.388, 8.388], [0.745, 3.134, 7.81], [3.087, 9.99, 10.727], [4.825, 6.437, 23.957], [8.139, 3.895, 21.324], [2.731, 7.986, 17.252], [8.472, 5.436, 19.864], [4.824, 2.553, 25.43], [6.571, 7.955, 21.202], [3.075, 3.849, 25.06], [10.045, 7.899, 17.913], [1.325, 2.554, 25.432], [6.576, 9.1, 25.058], [10.075, 0.07, 23.672], [6.575, 2.599, 23.476], [6.86, 9.106, 19.198], [4.828, 7.805, 25.428], [4.825, 10.245, 25.482], [6.483, 1.348, 19.754], [3.073, 2.598, 23.475], [1.395, 0.364, 19.669], [3.075, 9.099, 25.058], [4.856, 1.459, 21.938], [6.573, 3.849, 25.06], [9.868, 2.736, 21.376], [4.815, 6.649, 21.815], [4.727, 4.216, 18.255], [3.075, 0.071, 23.668], [1.329, 1.814, 21.645], [8.323, 6.435, 23.958], [10.078, 7.85, 23.471], [1.262, 1.783, 18.25], [10.014, 9.464, 19.266], [10.075, 9.097, 25.059], [1.45, 6.656, 21.767], [3.076, 5.322, 23.671], [6.854, 2.443, 15.784], [8.305, 1.398, 21.837], [1.325, 6.435, 23.956], [10.074, 6.836, 19.904], [9.869, 1.397, 19.904], [6.47, 6.357, 19.698], [8.326, 7.804, 25.429], [8.325, 10.246, 25.487], [6.574, 2.528, 21.418], [3.192, 9.14, 15.611], [8.676, 6.337, 18.004], [10.076, 2.597, 23.478], [8.163, 0.1, 19.72], [1.331, 5.768, 19.909], [3.146, 8.087, 21.384], [6.737, 6.556, 15.641], [4.826, 1.186, 23.957], [3.076, 7.848, 23.473], [1.325, 4.995, 25.483], [4.825, 4.995, 25.484], [3.273, 2.59, 21.315], [1.325, 1.185, 23.96], [8.326, 2.554, 25.433], [8.189, 6.67, 21.719], [1.601, 9.426, 21.259], [8.321, 4.995, 25.486], [6.574, 5.321, 23.67], [3.181, 6.826, 19.743], [6.579, 7.85, 23.472], [1.325, 7.804, 25.427], [6.578, 0.073, 23.67], [1.326, 10.245, 25.485], [4.629, 5.361, 19.887], [10.074, 3.849, 25.062], [7.991, 3.839, 18.671], [5.072, 3.852, 21.106], [2.707, 4.231, 20.17], [8.327, 1.187, 23.961], [10.073, 5.322, 23.672], [10.072, 8.373, 21.388], [3.272, 1.33, 19.8], [6.889, 3.632, 14.003], [1.164, 8.987, 14.552], [4.797, 9.102, 20.951], [0.858, 8.786, 16.692], [8.622, 8.55, 16.573], [8.469, 1.852, 13.834], [8.214, 0.953, 17.755], [0.562, 6.779, 14.601], [6.824, 7.496, 17.555], [4.755, 10.146, 18.867], [9.734, 2.591, 17.926], [7.901, 0.359, 15.539], [4.567, 1.275, 17.261], [-0.107, 4.227, 20.012], [0.56, 2.776, 13.481], [2.984, 6.545, 15.681], [2.567, 9.496, 18.729], [6.026, 9.806, 15.417], [6.835, 7.923, 13.373], [3.042, 2.731, 17.535], [8.528, 7.154, 14.611], [6.364, 2.66, 17.804], [10.329, 2.309, 15.901], [8.163, 7.221, 11.359], [1.264, 6.591, 18.042], [5.035, 7.731, 14.707], [4.191, 0.511, 14.838], [8.082, 9.332, 21.371]]}, "notes_on_the_results": {"known_limit": "Where our DFT code holds a lanthanide's 4f shell in the core, it uses pslibrary's PAW files with an added f projector. That projector was set by agreement with VASP, so a repeat in VASP isn't wholly independent. "}, "run_times": ["melt and quench of 2 cells with the learned potential PET-MAD, 64 runs (174 atoms): 2,714 to 5,619 s each on 4 vCPUs (AMD EPYC, Intel Xeon).", "r²SCAN relaxation in our DFT code, 128 runs (174 atoms): 144 to 793 s each on 16 vCPUs (AMD EPYC, Intel Xeon).", "HSE06 single point in our DFT code, 4 runs (174 atoms): 538 to 1,112 s each on 16 vCPUs (AMD EPYC, Intel Xeon)."]}